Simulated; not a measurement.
{"formula": "FeO", "space_group": "P4/nmm", "property": "relaxed structure and ground state", "method": {"name": "BLYP", "program": "dft", "in_general": "The crystal is relaxed with density functional theory in a plane-wave PAW code, using BLYP, a GGA functional, with spin. DFT starts from a learned potential's guess (PET-MAD or PET-OMat) where that lies near the starting structure, and from the starting structure too where the guess goes far. A few collinear magnetic orders are tried wherever a moment survives, and the relaxation keeps the starting symmetry unless such an order lowers it. All this is at 0 K, for perfectly ordered crystals, without zero-point energy, spin–orbit coupling, a Hubbard U or long-range dispersion forces.", "caveats": ["The ground state's runs didn't search the filling of the open d or f shell, so a state of lower energy, perhaps with a gap, may have been missed.", "Real wüstite lacks some of its Fe. This is ideal FeO, starting from the slightly rhombohedral cell that was measured at 10 K."]}, "caution": "Some of these results are doubtful; see the notes after them.", "values": {"volume_Å3_per_atom": 10.27, "density_g_per_cm3": 5.81, "formation_energy_eV_per_atom": -0.968, "band_gap_eV": 0.0, "magnetic_order": "antiferromagnetic", "net_spin_moment_μB_per_formula_unit": 0.0, "largest_atomic_spin_moment_μB": 3.36}, "structure": {"origin_choice": 2, "cell": {"a": 3.027, "c": 4.484}, "sites": [["Fe", "2c", 0.25, 0.25, 0.2219], ["O", "2c", 0.25, 0.25, 0.7327]], "relaxed_in": "BLYP", "starting_structure": "a measured one from the Crystallography Open Database", "before_relaxation": {"space_group": "R-3m", "cell": {"a": 3.037, "c": 7.553}, "sites": [["Fe", "3a", 0, 0, 0], ["O", "3b", 0, 0, 0.5]]}}, "measured": ["Measured at 10 K, in space group R-3m: a = 3.037 Å and c = 7.553 Å (Fjellvåg et al., American Mineralogist 87, 347, 2002; COD 9002669). The relaxed volume is 2.1% larger. The relaxed crystal is less symmetric than the measured one: its cell's shape differs by strains of up to 3.2%, and its atoms are displaced by up to 0.13 Å. The measured crystal has half as many atoms in its primitive cell."], "notes_on_the_results": {"notes": ["Relaxed FeO: space group P4/nmm, 4 atoms in the primitive cell, 10.27 Å³ per atom, 5.81 g/cm³", "The crystal began in space group R-3m with 2 atoms in the primitive cell, and lost some of that symmetry.", "Neighbours: Fe has 6 O (4 at 2.15, 1 at 2.19 and 1 at 2.29 Å) and 4 Fe at 2.92 Å [FeO₆ octahedron, angles 85 to 95°]. O has 6 Fe (4 at 2.15, 1 at 2.19 and 1 at 2.29 Å).", "Formation energy: −0.968 eV per atom, from ferromagnetic bcc Fe (space group Im-3m) and O₂ molecules.", "Magnetism: undecided, since the states that were compared may fill their orbitals differently. The results here are for the one that ends lowest, which is antiferromagnetic, with no net moment. Spins are parallel out to 3.03 Å, and opposed in all of the Fe–Fe pairs at 3.29 Å and in none at 4.28 Å. The spins form (001) layers 2.0 to 2.5 Å apart, two up and two down. The pairs that O bridges at over 140° are Fe–O–Fe at 4.28 Å (169°), all parallel; and Fe–O–Fe at 4.48 Å (180°), all opposed. The moments within atomic spheres, whose radii are about 0.4 of each atom's shortest bond and so grow with it, are Fe ±3.36, O ±0.25 μB.", "This is the lowest state found from seven collinear starts. On the structure relaxed from parallel spins, rougher runs with fewer k-points give the states these energies in meV per Fe, by the share of Fe–Fe pairs that are opposed: 1/4 at 3.09 Å and half at 4.36 Å, −5.8; parallel, 0; half at 3.09 Å and all at 4.36 Å, +14.2; this order (1/3 at 3.09 Å and 1/3 at 4.36 Å), +25. With each relaxed and with the full k-points, this state lies 44 meV per Fe below parallel spins. The order that is lowest in the list ends 18.6 meV per Fe above this one. The list leaves out further states, from +141 up.", "This order ends lower than in the list, after a relaxation that strains the crystal by up to 2.7% and shifts atoms by up to 0.12 Å.", "This order drops a symmetry axis through the Fe ions, whose partly filled d level can then take a filling of its orbitals that parallel spins may have missed. So its difference from parallel spins may not be a coupling of the spins and isn't counted as one, and the order is in doubt.", "Band gap (BLYP): none, so it is a metal. The density of states at the Fermi level, averaged over about 0.1 eV, is 0.55 per eV per atom."], "on_the_method": {"caveats": ["This order drops a symmetry axis through the Fe ions, whose partly filled d level can then take a filling of its orbitals that parallel spins may have missed. So its difference from parallel spins may not be a coupling of the spins and isn't counted as one, and the order is in doubt."]}}, "run_times": {"this_calculation": ["BLYP single point, 10 runs: from 1 s (2 atoms, 10×10×10 k-mesh, light settings) to 23 s (8 atoms, 256 k-points, spin-polarised, light settings) on 4 vCPUs, summing to 57 s.", "BLYP single point (8 atoms, 3,456 k-points, spin-polarised): 24 s on 16 vCPUs (Intel Xeon).", "BLYP relaxation, 5 runs (spin-polarised): from 11 s (2 atoms, 21×21×21 k-mesh, 3 steps) to 1.7 min (2 atoms, 16×16×16 k-mesh, 8 steps) on 4 vCPUs (Intel Xeon), summing to 3.9 min.", "BLYP relaxation, 4 runs (spin-polarised): from 88 s (4 atoms, 6,125 k-points, 4 steps) to 2.6 min (8 atoms, 3,456 k-points, 13 steps) on 16 vCPUs (Intel Xeon), summing to 8.9 min.", "BLYP single point with band energies (8 atoms, 3,456 k-points, bands at 696 k-points, spin-polarised): 42 s on 16 vCPUs (Intel Xeon).", "Together these used 3.0 vCPU-hours."]}}